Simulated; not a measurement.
{"material": "amorphous Ge₅Se₉₅", "nominal_atomic_percent": {"Ge": 5.0, "Se": 95.0}, "how_its_cells_were_made": "A learned potential (a NEP) cooled 6 melts of about 100 atoms (starting temperature 1200 K) at 0.7 K/ps, under 0.3 GPa, and another, PET-MAD, annealed them. VASP, in r²SCAN+rVV10 without spin, then relaxed each glass's atoms and volume at 0 K. The melts were cooled under a load, which was chosen to bring six trial glasses near their measured densities. So fast a quench leaves more disorder than a real glass has, and the composition may really crystallise or unmix.", "cell": "Number 4 of 6. One cell's values scatter about the glass's.", "atoms_in_the_cell": {"Ge": 5, "Se": 95}, "structure": {"method": "A learned potential's quench, last relaxed in r²SCAN+rVV10 by our DFT code.", "cubic_cell_side_angstrom": 14.635, "positions_angstrom": {"Ge": [[5.96, 2.43, 14.24], [2.97, 1.8, 14.11], [9.62, 3.53, 6.38], [8.74, 11.03, 10.8], [8.63, 14.31, 10.05]], "Se": [[12.01, 14.42, 14.09], [11.36, 1.76, 10.46], [12.84, 10.03, 10.12], [12.2, 6.49, 1.95], [10.66, 13.5, 9.04], [9.08, 13.44, 4.66], [3.64, 6.9, 4.91], [4.56, 12.55, 4.29], [9.04, 1.98, 10.56], [1.06, 8.67, 7.53], [13.36, 6.72, 11.55], [1.9, 4.72, 12.5], [13.02, 14.44, 3.87], [1.14, 1.94, 3.95], [2.47, 8.43, 9.33], [7.56, 4.15, 13.93], [4.59, 1.95, 12.35], [1.04, 5.49, 9.33], [5.56, 12.33, 10.02], [8.31, 7.14, 10.34], [6.65, 9.75, 1.52], [7.28, 0.53, 0.1], [0.62, 6.92, 1.84], [9.3, 1.22, 6.79], [6.44, 5.0, 3.38], [0.63, 13.7, 6.49], [0.38, 6.33, 13.21], [9.14, 11.21, 3.85], [11.65, 12.41, 0.59], [13.91, 11.73, 8.94], [8.88, 9.82, 0.82], [14.51, 9.67, 11.78], [2.94, 11.39, 12.22], [6.36, 2.86, 7.64], [12.48, 6.32, 4.28], [3.25, 6.22, 8.87], [2.73, 14.16, 0.12], [4.21, 3.01, 1.11], [0.28, 13.09, 3.05], [5.58, 11.71, 0.77], [3.81, 8.39, 1.87], [13.52, 13.53, 10.43], [4.54, 9.98, 6.96], [7.7, 4.75, 7.09], [13.35, 9.33, 13.8], [11.69, 3.91, 13.32], [7.06, 1.39, 5.97], [7.16, 7.2, 3.52], [1.67, 8.93, 2.64], [1.9, 5.18, 2.64], [13.67, 11.19, 0.57], [6.61, 10.21, 10.05], [12.62, 3.1, 1.72], [9.62, 7.42, 8.46], [3.96, 13.38, 12.85], [11.43, 10.9, 3.74], [0.9, 2.79, 13.52], [6.76, 13.79, 8.63], [3.06, 2.38, 7.51], [8.5, 8.75, 6.83], [12.05, 1.89, 8.16], [4.67, 4.85, 5.01], [8.61, 8.56, 13.45], [3.43, 8.15, 14.18], [10.16, 9.58, 12.02], [12.06, 9.86, 5.79], [14.61, 6.46, 7.52], [11.69, 4.11, 7.46], [6.0, 11.45, 5.85], [5.18, 7.79, 6.56], [12.93, 13.74, 6.08], [1.04, 4.17, 4.65], [10.44, 5.98, 13.73], [12.37, 4.62, 11.19], [3.39, 1.3, 4.03], [1.08, 14.28, 10.89], [13.54, 8.35, 4.84], [6.15, 5.98, 14.05], [6.8, 5.21, 10.39], [0.73, 1.95, 7.93], [9.84, 0.11, 2.82], [9.91, 5.85, 1.31], [13.45, 1.0, 0.88], [4.51, 9.72, 12.83], [9.76, 11.37, 8.64], [8.22, 1.59, 2.09], [12.02, 3.03, 3.98], [0.79, 1.89, 10.28], [3.72, 0.53, 6.27], [9.74, 3.84, 4.02], [5.95, 13.2, 2.55], [9.06, 7.56, 4.88], [5.23, 6.1, 11.77], [8.52, 13.02, 12.04], [0.85, 11.89, 4.94]]}}, "density": {"method": "The volume that VASP's r²SCAN+rVV10 gave after the learned potential's quench.", "known_error": "It was about 4% under the measured density in 32 chalcogenide glasses and films.", "g_per_cm3": 4.17}, "thermal_conductivity": {"method": "Calculated by the harmonic theory of Allen and Feldman, in r²SCAN+rVV10 without spin, by our plane-wave PAW DFT code. That relaxed the cell's atoms again at its volume, to 0.003 eV/Å, and found its force constants by perturbation theory, at 300 eV and Γ. They were interpolated to 4×4×4 wavevectors, with the long-ranged forces of the Born charges. A mode's diffusivity sums its couplings to the others by the heat flux, and we gave that sum's delta function a Gaussian's standard deviation of 0.34 meV, which is four spacings of the lower half of the modes. The modes have Bose–Einstein statistics, and the structure is frozen at every temperature. Anharmonicity, the long free paths of sound waves, any electrons' heat and a film's interfaces are left out.", "known_error": "It usually reads low, and it failed its check on changes. For about 35 chalcogenide glasses and films at room temperature, it gave a median of about 0.75 of the measured value, and 0.6 to 1.15 for eight in ten. Most bulk selenides read about 0.7, as did Ge₂Sb₂Te₅, the best-measured film, while one laboratory's films and two Te-rich glasses mostly read high. It followed the changes among bulk Ge–Ga–Se glasses, but among like tellurides it did worse than assuming none. Other temperatures are unchecked, and many such glasses soften or crystallise below 600 K.", "cautions": ["Some of these results are doubtful; see the notes after them."], "at_300_k_w_per_m_k": 0.127, "along_x_y_and_z_at_300_k_w_per_m_k": [0.109, 0.149, 0.123], "by_temperature_w_per_m_k": {"100 K": 0.119, "150 K": 0.124, "200 K": 0.126, "250 K": 0.127, "300 K": 0.127, "400 K": 0.128, "500 K": 0.128, "600 K": 0.128}, "notes_on_the_results": {"cautions": ["In this cell, some interpolated modes away from Γ are imaginary, and are left out."]}}, "dielectric_response": {"method": "Perturbation theory in r²SCAN+rVV10 by our DFT code, on one shifted k-point, with the ions' part from the harmonic modes at Γ. One soft mode can dominate that part in a cell.", "known_error": "These weren't checked against measurements, and defect levels in a quenched cell's gap can inflate them. In 99 chalcogenide cells the electronic constant was a median 6% above that of a method in VASP, and the static one 9%. In this cell, the program warned that the k-points may be too few for this response.", "electronic_dielectric_constant": 7.2, "static_dielectric_constant": 9.03, "mean_born_charges_e": {"Ge": 2.28, "Se": -0.12}}, "run_times": ["r²SCAN+rVV10 relaxation, perturbation theory with a field and Allen–Feldman sums in our DFT code (100 atoms): 1,262 s on 16 vCPUs (AMD EPYC)."]}